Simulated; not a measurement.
{"formula": "Ga5O7(OH)", "space_group": "P6_3mc", "property": "Seebeck coefficient against doping and temperature", "of": {"carriers": "electrons"}, "method": {"name": "Boltzmann equation at a constant relaxation time, on HSE06's bands with spin–orbit coupling, as our own script fitted them to its levels and r²SCAN's", "program": "The DFT code and BoltzTraP2 26.3.1", "known_error": "In our only tests with gaps over 1 eV in r²SCAN, on three oxides and TiCoSb, whose gaps reach 2.2 eV, it fell short of all 14 measured coefficients, typically by a third. Our checks add no k-points between the lines that a note describes, so a value can occasionally be off by several times what they show, above all where many bands cross near an edge, as in a supercell."}, "notes": ["Each mass is that of one parabolic band with as many electrons and the same conductivity or Seebeck coefficient.", "The values without an axis are for grains of all orientations side by side.", "While one sign of carrier conducts, the coefficient depends on how the relaxation time changes with energy, and not on its length. The second set of values has scattering in proportion to the density of states, which in doped crystals missed measurements by more, nearly always falling short, and sometimes had the wrong sign.", "The highest power factor is sought among the dopings of 10¹⁷ to 10²¹ per cm³ that give the coefficient the carriers' own sign, and leave the Fermi level within 0.5 eV of the gap.", "Doping only moves the Fermi level in the static crystal's bands, which is crude at 10²¹ per cm³. Phonon drag and polarons are left out, and whether the crystal can be so doped or so heated isn't calculated.", "The remaining notes are on the crystal's structure and ground state.", "The gap in r²SCAN is typically 20 to 30% too narrow, by our tests."], "caution": "Some of these results are doubtful; see the notes after them.", "structure": {"cell": {"a": 5.824, "c": 9.063}, "sites": [["Ga", "2b", "1/3", "2/3", 0], ["Ga", "2b", "1/3", "2/3", 0.3829], ["Ga", "6c", 0.1661, 0.8339, 0.6795], ["O", "2a", 0, 0, 0.0579], ["O", "2b", "1/3", "2/3", 0.7912], ["O", "6c", 0.165, 0.835, 0.2826], ["O", "6c", 0.4849, 0.5151, 0.5433], ["H", "2a", 0, 0, 0.4502]], "relaxed_in": "r²SCAN", "starting_structure": "a calculated one from the Materials Cloud three-dimensional crystals database, as copied in the data set Massive Atomic Diversity"}, "values": {"net_doping_per_cm3": [1e+18, 1e+19, 1e+20, 1e+21], "seebeck_coefficient_microvolt_per_K": {"300 K": [-331, -149, -40, null], "600 K": [-420, -229, -78, null], "900 K": [-474, -279, -111, null]}, "seebeck_coefficient_with_scattering_by_density_of_states_microvolt_per_K": {"300 K": [-287, -113, -23, null], "600 K": [-373, -185, -48, null], "900 K": [-425, -232, -73, null]}, "seebeck_coefficient_by_axis_microvolt_per_K": {"a": {"300 K": [-331, -150, -40, null], "600 K": [-421, -229, -78, null], "900 K": [-474, -280, -112, null]}, "c": {"300 K": [-330, -149, -40, null], "600 K": [-420, -228, -78, null], "900 K": [-474, -279, -111, null]}}, "conductivity_over_relaxation_time_1e18_per_ohm_m_s": {"300 K": [0.099, 0.97, 9.0, null], "600 K": [0.096, 0.95, 8.9, null], "900 K": [0.093, 0.93, 8.8, null]}, "conductivity_over_relaxation_time_by_axis_1e18_per_ohm_m_s": {"a": {"300 K": [0.1, 1.0, 9.4, null], "600 K": [0.099, 0.99, 9.3, null], "900 K": [0.097, 0.96, 9.1, null]}, "c": {"300 K": [0.092, 0.9, 8.3, null], "600 K": [0.089, 0.88, 8.2, null], "900 K": [0.086, 0.86, 8.1, null]}}, "fermi_level_above_the_conduction_band_bottom_eV": {"300 K": [-0.03, 0.05, 0.26, null], "600 K": [-0.12, 0.01, 0.26, null], "900 K": [-0.23, -0.04, 0.24, null]}, "conductivity_mass_in_electron_masses": {"300 K": [0.29, 0.29, 0.31, null], "600 K": [0.29, 0.3, 0.32, null], "900 K": [0.3, 0.3, 0.32, null]}, "seebeck_mass_in_electron_masses": {"300 K": [0.28, 0.28, 0.29, null], "600 K": [0.28, 0.28, 0.29, null], "900 K": [0.29, 0.29, 0.29, null]}, "highest_power_factor_over_relaxation_time_1e10_W_per_m_K2_s": {"300 K": 2.2, "600 K": 6.1, "900 K": 11}, "doping_at_that_power_factor_per_cm3": {"300 K": 1e+19, "600 K": 4e+19, "900 K": 7e+19}, "seebeck_coefficient_at_that_power_factor_microvolt_per_K": {"300 K": -129, "600 K": -134, "900 K": -135}, "gap_of_these_bands_eV": 4.36}, "ground_state": {"method": "r²SCAN", "program": "dft", "energy_above_hull_meV_per_atom": 10, "magnetic_order": "none"}, "notes_on_the_results": {"notes": ["The bands are r²SCAN's, corrected by a fit to HSE06's own levels at 36 k-points. Near the edges the fit misses a point that is left out of it by about 3 meV, on average.", "The bands have a gap of 4.36 eV, against a gap of 3.20 eV in r²SCAN with spin–orbit coupling.", "Within 0.3 eV of their bottom, the conduction bands have minima at Γ (one valley).", "The sums count the calculated bands' states within 1.2 eV of the band edges, with BoltzTraP2's limit on the Fermi function's argument (fd._FD_XMAX) set to 60. For the second set, our script finds the mean squared velocity at each energy in bins of 0.005 meV, on up to eight randomly shifted k-meshes.", "BoltzTraP2 interpolated the bands from 144 k-points that symmetry leaves distinct, and misses further points near the edges by about 1 meV. The crystal's lattice planes lie up to 9.1 Å apart, so each k-point near a band edge was put on a line of 16 across the zone, at right angles to those planes. As a check, the sums were repeated with lines of half as many, and with a Fourier series that is smoother from one line to the next, each time with other random shifts. That changes the given tables of Seebeck coefficients and conductivities by 3% or less, with a coefficient's size taken as at least 86 μV/K and at most 500.", "A null Seebeck coefficient at one doping is where the Fermi level would lie over 0.5 eV beyond the gap, which wasn't calculated."]}, "run_times": {"this_property": ["r²SCAN+SOC single point with band energies, 4 runs (28 atoms, 48 k-points): from 23 s (bands at 6 k-points) to 55 s (bands at 45 k-points) on 16 vCPUs (Intel Xeon), summing to 2.5 min.", "Gaussian-process model of a hybrid's correction to the bands, 3 runs: 1 to 2 s each on 4 vCPUs (AMD EPYC), summing to 5 s.", "HSE06+SOC single point with band energies, 5 runs (28 atoms, 18 k-points, bands at 6 k-points, light settings): 3.3 to 5.0 min each on 32 vCPUs (Intel Xeon), summing to 20 min.", "r²SCAN+SOC single point with band energies, 2 runs (28 atoms, 48 k-points): 46 s (bands at 49 k-points) and 63 s (bands at 50 k-points) on 16 vCPUs (Intel Xeon).", "BoltzTraP2, band interpolation and Boltzmann transport, 3 runs (28 atoms, 34 bands): from 33 s to 38 s (both of those: 144 irreducible k-points) on 4 vCPUs (AMD EPYC), summing to 1.8 min.", "BoltzTraP2, band interpolation and search for valleys (28 atoms, 34 bands, 51 irreducible k-points): 3 s on 4 vCPUs (AMD EPYC).", "Together these used 12 vCPU-hours."]}}